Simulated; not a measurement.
{"formula": "PmPaSe4", "space_group": "C2/m", "property": "orbital make-up of the electronic states", "method": {"name": "r²SCAN+rVV10, with Löwdin's projections of the states", "program": "our DFT code", "known_error": "In our tests on 61 crystals, our DFT code and VASP agreed within 0.05 eV on a centre and 1 point on a share nine times in ten, but another choice of orbitals often changes a share by 10 to 60% of itself, and typically moves a centre by 0.1 eV, or by 0.3 for an early metal's d and 0.7 for a metal's p."}, "notes": ["Our DFT code projects the states on free atoms' orbitals, made orthogonal by Löwdin's method, and our own script averages over energy, so counts and shares are approximate.", "A shell's centre is the mean energy of the middle 80% of its filled states, over all its element's atoms, and its marks are the means around their 10% and 90% points. Its count includes its share of the bonds, so a formally empty shell has one too.", "In reality the 5f states of Pa are much changed by spin–orbit coupling and by correlation, which are left out, so their figures are only a rough guide.", "The shares of the highest filled and the lowest empty state are means over any states that are degenerate with them. Those within 0.3 eV can differ, since a flatter band nearby can outweigh that state.", "The rest of the states lies in shells that aren't named, such as most elements' outer s, or in no orbital, as between the atoms. Most metals' empty p shells aren't projected on, so their neighbours' counts and shares take in part of that weight.", "The d shells of Pm and Pa are wide enough to take in part of the neighbours' states, so their weight in the filled states can be too high.", "These states are calculated without spin–orbit coupling, which would split Se 4p.", "The remaining notes are on the crystal's structure and ground state.", "Few compounds of Pa have been made, so a missing competing phase is likelier than usual.", "Pm is calculated as trivalent, with its 4f electrons held in the core, so their moment and levels are left out. Its PAW file is pslibrary's, regenerated with an added f projector that was set by agreement with VASP.", "The gap in r²SCAN+rVV10 is typically 20 to 30% too narrow, by our tests.", "With spin–orbit coupling a gap in r²SCAN+rVV10 is usually too narrow, so it needn't be nearer the real one than the gap without.", "The ground state's values with spin–orbit coupling are our DFT code's without it, plus the changes that VASP finds in r²SCAN, since our DFT code can't add it with our PAW files that hold 4f electrons in the core."], "caution": "The crystal's structure or ground state is in some doubt; see the notes after the results.", "values": {"filled_shells": {"Pm 5d": {"electrons_per_atom": 1.8, "centre_eV": null, "lower_mark_eV": null, "upper_mark_eV": -1.2}, "Pa 6d": {"electrons_per_atom": 2.7, "centre_eV": null, "lower_mark_eV": null, "upper_mark_eV": -1.6}, "Pa 5f": {"electrons_per_atom": 1.6, "centre_eV": -1.31, "lower_mark_eV": -2.7, "upper_mark_eV": -0.7}, "Se 4p": {"electrons_per_atom": 4.4, "centre_eV": -1.93, "lower_mark_eV": -3.2, "upper_mark_eV": -0.8}}, "shares_within_0.3_eV_of_the_valence_band_top_percent": {"Se 4p": 91, "Pa 5f": 4, "Pa 6d": 2, "Pm 5d": 1, "the rest": 2}, "shares_within_0.3_eV_of_the_conduction_band_bottom_percent": {"Pa 5f": 93, "Pm 5d": 3, "Se 4p": 2, "Pa 6d": 2, "the rest": 1}, "shares_of_the_highest_filled_state_percent": {"Se 4p": 97, "Pa 6d": 2, "the rest": 2}, "shares_of_the_lowest_empty_state_percent": {"Pa 5f": 89, "Pm 5d": 8, "Se 4p": 2, "the rest": 1}}, "structure": {"cell": {"a": 14.178, "b": 4.212, "c": 7.23, "beta": 120.16}, "sites": [["Pm", "2a", 0, 0, 0], ["Pa", "2d", 0, 0.5, 0.5], ["Se", "4i", 0.1238, 0, 0.4726], ["Se", "4i", 0.377, 0, 0.0641]], "relaxed_in": "r²SCAN+rVV10", "starting_structure": "a calculated one from the Alexandria database"}, "ground_state": {"method": "r²SCAN+rVV10", "program": "our DFT code", "energy_above_hull_meV_per_atom": 53, "magnetic_order_without_4f_moments": "none"}, "notes_on_the_results": {"notes": ["Part of Pm 5d lies far down, among the s bands, which pull its lower mark down to −10.0 eV, and can pull its centre too, which comes out at −2.72 eV, so neither is given as a value.", "Part of Pa 6d lies far down, among the s bands, which pull its lower mark down to −12.1 eV, and can pull its centre too, which comes out at −3.83 eV, so neither is given as a value.", "Energies are from the valence-band top, and states are counted down to −12 eV, or −17 for Pm 5d, Pa 6d and Se 4p. A shell may have gaps between its marks, so its centre is a mean and needn't be a level. Weight in a distant band can pull a mark far out, and the centre too.", "The remaining notes are on the crystal's structure and ground state.", "The ground state's band edges weren't searched for again with spin–orbit coupling, so its gap with that may be too wide."]}, "run_times": {"this_property": ["Our DFT code, r²SCAN+rVV10 single point with density of states (6 atoms, 196 k-points, 1,764-point k-mesh for the density of states): 51 s on 16 vCPUs (Intel Xeon)."]}}